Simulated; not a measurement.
{"subject": "A step of wet etching: the Zr–N bond of ZrF₃–NH₂, attacked in water by F⁻, with 3 further water molecules", "context": "The cluster is a free molecule that stands for one site of the oxidised surface of a nitride of Zr, with no lattice to hold it. A metal starts with at most four neighbours here, fewer than it has in many solids, and so may react far more easily than its film. Its levels include its uptake of water, which is taken to be fast, so they aren't like for like with a nonmetal's. It can take up only the case's own few waters, which it shares with any second metal, so it may still have too few. The etchant is met in ammonium fluoride and buffered HF. Clusters and etchants are crossed systematically, so this needn't be a workable etch, and one step's rate isn't a film's etch rate.", "cluster_smiles": "[F][Zr:1]([F])([F])[NH2:2]", "etchant_smiles": "[F-:3]", "numbered_atoms": "1 is the centre, 2 leaves it, and 3 or an atom like it attacks. Protons on N, O, S and halogens are free to move, so the names are of the starting forms.", "total_charge": -1, "method": {"search": "A learned potential (OrbMol-v2), with a correction for the solvent that we fitted to DFT, searched at random for the complexes, intermediates and saddles, with protons passing directly or by way of the other molecules. It kept only paths on which the named etchant breaks the named bond, though a water may bind the centre too, and which leave the cluster's other bonds whole. So an attack by another of the molecules, on another bond or on a capping group may be faster. Most of that search ran on a quicker network that we taught to copy the potential, which then refined the lowest. A second search tried more of the waters on each metal, and other ways of sharing them and their protons, at the minima and saddles of the likelier paths, and a third did so again at those that then seemed to decide the barrier. DFT converged those that seemed clearly lower, and ωB97M-V chose among them. B3LYP-D4 binds each of a metal's ligands about 10 kJ/mol more weakly than ωB97M-V. That, and its liking for H₃O⁺, were then allowed for in choosing those forms, the paths and the side wells. All structures are closed shells, so no path by way of radicals, or of the solid's own electrons and holes, was searched.", "structures_and_vibrations": "B3LYP-D4 in PySCF, in a C-PCM continuum of water with SMD's radii (but at least 2 Å for metals), then converged the lowest candidates, followed each saddle downhill to both its ends by relaxations in short steps, and gave the vibrations, by differences of its forces. Its basis is def2-SVP on H to F, and def2-TZVP on heavier atoms without the main groups' f functions, with diffuse functions on N, chalcogens and halogens. Every structure, vibration and energy here is from DFT or beyond. ", "energies": "Final energies are single points by PySCF, in the def2-TZVPD basis with density fitting, in SMD's continuum of water at 25 °C, with SMD18's radii for Br and I and at least 2 Å for each metal. Elements past Kr have def2's scalar-relativistic core potentials, and there is no other relativity, no spin–orbit coupling and no counterpoise correction. The second continuum is C-PCM, with 1.2 times the van der Waals radii (1.32 Å for H, and at least 2.4 Å for metals) and no surface tensions. The values in a vacuum are on the same structures. There most ions with two or more negative charges don't bind their last electrons, which only the basis holds in. CCSD(T) is a composite estimate of its basis limit in a vacuum, with ωB97M-V's solvation energy added: Hartree–Fock in quadruple zeta, MP2's correlation extrapolated from triple and quadruple zeta (both by PySCF), and Psi4's DLPNO-CCSD(T) less its local MP2 in triple zeta, with its normal cut-offs, but for a tight one on pairs and looser ones on triples. The bases are jun-cc-pV(n+d)Z for H, B to F and Al to Cl, cc-pwCVnZ for the d block, and aug-cc-pwCVnZ less its highest diffuse shell for the heavier p block, with core potentials from Cu on. The d block's outer cores and the heavier p block's d shells are correlated, and other cores are frozen. On 14 small reactions of ours, the local approximation was 0.014 eV (0.6% of their mean size) from canonical CCSD(T) on average, and at most 0.04 eV (3%), and bound every complex a little too weakly.", "charges_and_bond_orders": "Charges, Wiberg's bond orders (both in intrinsic atomic orbitals) and frontier levels are ωB97M-V's in SMD. Atoms are numbered by their lines in that point's own structure, and angles are in degrees.", "free_energies": "A free energy adds to each method's energy the zero-point and thermal terms of a rigid rotor and harmonic oscillator, with Grimme's free-rotor entropy for soft modes, at 1 mol/L. Each state is the lowest arrangement that was found for it, with no symmetry number or entropy of conformers, so values are for one bond. Changes of conformer and of hydrogen bonds, the moves of protons away from an intermediate's centre or within the reactants' and products' complexes, and a metal's uptake of water are all taken to be fast.", "barriers_and_rates": "The barrier is the largest rise in free energy along the path, from the separate reactants, their complex, or any intermediate that is reached before that rise's top. B3LYP-D4, with estimated thermal terms, judges which minima off the path are so reached. But where such a minimum seemed deep enough to raise the barrier, and its way in lay within about 30 kJ/mol of that top, ωB97M-V at 25 °C settles it for all methods. Every method's barrier is along the path that is lowest by ωB97M-V, which needn't be its own lowest. Rates are Eyring's, with no tunnelling or recrossing. The continuum is that of pure water at 25 °C at every temperature, which is a rough stand-in for a hot or concentrated bath, and its own entropy is counted in the energy. Bringing molecules together costs a gas's entropy here, so a barrier from the separate reactants probably grows too fast with temperature, by roughly 15 kJ/mol in 100 K, and these rates give no reliable activation energy."}, "known_errors": "These calculations missed their check against measurements, in every method. On 31 measured rates of molecules in water, ωB97M-V's barriers are 13 kJ/mol (17%) off on average, which is over a hundredfold in rate. It orders 49 of 53 clearly different pairs of molecules' rates rightly, but its differences are about as far off as the measured ones are large. Against 19 etch rates of Si, Ge and their compounds, each taken as one site's barrier, it's 27 kJ/mol (30%) off, and orders only 16 of 21 clear pairs rightly, so it doesn't predict selectivities. Its 22 activation energies are 30 kJ/mol (51%) too low on average. No molecule tested an oxidation, fluoride's attack on Si, or any bond of Si or Ge but Si–O, and nothing tested HfO₂, ZrO₂, a low-k film or any III–V compound but AlN. For metals, ωB97M-V's barriers are 15 kJ/mol (29%) too low on average for eight exchanges on dissolved Al and Ga. Against nine etch rates of metals' oxides they are 44 (54%) too low, and order only 8 of 14 clear pairs rightly. In our own tests, three new searches in place of the one, with an earlier and less thorough way of following them up, moved 102 barriers by 4 kJ/mol (6%) on average, 13 of them by over 10, and by at most 26. Converging and vibrating the structures again in a triple-zeta basis on every atom moved 21 smaller cases' barriers by 1.2 kJ/mol (1.4%) on average, and by at most 4. The forces leave out the grid's response. Adding it, on a finer grid, moved 34 structures' free energies by 0.3 kJ/mol on average (0.4% of a typical barrier), and by at most 3.", "separate_reactants": {"about": "The zero of every level is the cluster alone at 1 mol/L, and the etchant together with its waters at 1 mol/L, each in the continuum. Its metal has taken up no more water there, so the other levels include any that it then binds.", "cluster": {"centre": "Zr2", "centre's_charge": 2.0, "centre's_neighbours": [{"atoms": "Zr2–N1", "group": "NH₂, which leaves", "length_ang": 2.019, "bond_order": 1.03, "charge": -0.97, "hydrogen_bonds_accepted": 0}, {"atoms": "Zr2–F3", "group": "F", "length_ang": 1.951, "bond_order": 0.75, "charge": -0.55, "hydrogen_bonds_accepted": 0, "angle_from_the_leaving_atom": 108}, {"atoms": "Zr2–F4", "group": "F", "length_ang": 1.948, "bond_order": 0.76, "charge": -0.55, "hydrogen_bonds_accepted": 0, "angle_from_the_leaving_atom": 109}, {"atoms": "Zr2–F5", "group": "F", "length_ang": 1.958, "bond_order": 0.73, "charge": -0.56, "hydrogen_bonds_accepted": 0, "angle_from_the_leaving_atom": 107}], "highest_filled_eV": -9.881, "lowest_empty_eV": 0.636}, "etchant_with_its_waters": {"molecules": "F⁻ + 3 H₂O", "highest_filled_eV": -11.043, "imaginary_modes_counted_as_real_per_cm": ["44i"]}}, "mechanism": "binding first: the metal takes a new group, beside its waters or in place of one, and the bond breaks afterwards", "lowest_path_found": [{"point": "the reactants' complex", "molecules": "ZrH₆NO₂F₃ + F⁻ + H₂O", "free_energy_at_25_C_kJ_per_mol": {"ωB97M-V": -129.6, "PBE0-D3(BJ)": -117.6, "r²SCAN-D4": -132.5, "LC-ωPBE-D3(BJ)": -127.5, "CCSD(T)": -130.5, "ωB97M-V in C-PCM": -173.1}, "energy_without_thermal_terms_by_ωB97M-V_kJ_per_mol": -206.4, "centre": "Zr2", "centre's_charge": 1.8, "centre's_neighbours": [{"atoms": "Zr2–N5", "group": "NH₃, which leaves", "length_ang": 2.391, "bond_order": 0.33, "charge": -0.81, "hydrogen_bonds_accepted": 0}, {"atoms": "Zr2–F1", "group": "F", "length_ang": 2.03, "bond_order": 0.58, "charge": -0.63, "hydrogen_bonds_accepted": 0, "angle_from_the_leaving_atom": 82}, {"atoms": "Zr2–F3", "group": "F", "length_ang": 1.999, "bond_order": 0.66, "charge": -0.59, "hydrogen_bonds_accepted": 0, "angle_from_the_leaving_atom": 83}, {"atoms": "Zr2–F4", "group": "F", "length_ang": 2.003, "bond_order": 0.66, "charge": -0.59, "hydrogen_bonds_accepted": 0, "angle_from_the_leaving_atom": 175}, {"atoms": "Zr2–O7", "group": "OH₂", "length_ang": 2.219, "bond_order": 0.41, "charge": -0.75, "hydrogen_bonds_accepted": 0, "angle_from_the_leaving_atom": 85}, {"atoms": "Zr2–O8", "group": "OH", "length_ang": 1.978, "bond_order": 0.91, "charge": -0.87, "hydrogen_bonds_accepted": 0, "angle_from_the_leaving_atom": 86}]}, {"point": "saddle 1", "what": "Between the two ends of its descents, Zr2–F6 forms.", "unstable_mode_per_cm": "118i", "that_mode_mostly_changes": ["Zr2–F6"], "free_energy_at_25_C_kJ_per_mol": {"ωB97M-V": -105.1, "PBE0-D3(BJ)": -88.1, "r²SCAN-D4": -108.7, "LC-ωPBE-D3(BJ)": -98.2, "CCSD(T)": -103.7, "ωB97M-V in C-PCM": -145.0}, "energy_without_thermal_terms_by_ωB97M-V_kJ_per_mol": -191.9, "centre": "Zr2", "centre's_charge": 1.82, "centre's_neighbours": [{"atoms": "Zr2–N5", "group": "NH₃, which leaves", "length_ang": 2.38, "bond_order": 0.34, "charge": -0.8, "hydrogen_bonds_accepted": 0}, {"atoms": "Zr2–F1", "group": "F", "length_ang": 2.011, "bond_order": 0.65, "charge": -0.6, "hydrogen_bonds_accepted": 0, "angle_from_the_leaving_atom": 162}, {"atoms": "Zr2–F3", "group": "F", "length_ang": 2.003, "bond_order": 0.66, "charge": -0.59, "hydrogen_bonds_accepted": 0, "angle_from_the_leaving_atom": 79}, {"atoms": "Zr2–F4", "group": "F", "length_ang": 2.011, "bond_order": 0.62, "charge": -0.61, "hydrogen_bonds_accepted": 0, "angle_from_the_leaving_atom": 80}, {"atoms": "Zr2–F6", "group": "F", "length_ang": 2.893, "bond_order": 0.09, "charge": -0.71, "hydrogen_bonds_accepted": 2, "angle_from_the_leaving_atom": 64}, {"atoms": "Zr2–O7", "group": "OH₂", "length_ang": 2.335, "bond_order": 0.29, "charge": -0.76, "hydrogen_bonds_accepted": 0, "angle_from_the_leaving_atom": 118}, {"atoms": "Zr2–O8", "group": "OH", "length_ang": 1.992, "bond_order": 0.86, "charge": -0.89, "hydrogen_bonds_accepted": 0, "angle_from_the_leaving_atom": 85}]}, {"point": "intermediate 1", "what": "an intermediate with the bond whole, and a new group other than water on the metal", "molecules": "ZrH₄NOF₄⁻ + 2 H₂O", "free_energy_at_25_C_kJ_per_mol": {"ωB97M-V": -173.6, "PBE0-D3(BJ)": -154.1, "r²SCAN-D4": -170.3, "LC-ωPBE-D3(BJ)": -167.2, "CCSD(T)": -177.4, "ωB97M-V in C-PCM": -212.4}, "energy_without_thermal_terms_by_ωB97M-V_kJ_per_mol": -248.8, "centre": "Zr2", "centre's_charge": 1.79, "centre's_neighbours": [{"atoms": "Zr2–N5", "group": "NH₃, which leaves", "length_ang": 2.411, "bond_order": 0.3, "charge": -0.81, "hydrogen_bonds_accepted": 0}, {"atoms": "Zr2–F1", "group": "F", "length_ang": 2.014, "bond_order": 0.62, "charge": -0.62, "hydrogen_bonds_accepted": 0, "angle_from_the_leaving_atom": 83}, {"atoms": "Zr2–F3", "group": "F", "length_ang": 2.051, "bond_order": 0.54, "charge": -0.6, "hydrogen_bonds_accepted": 1, "angle_from_the_leaving_atom": 81}, {"atoms": "Zr2–F4", "group": "F", "length_ang": 2.045, "bond_order": 0.55, "charge": -0.61, "hydrogen_bonds_accepted": 1, "angle_from_the_leaving_atom": 82}, {"atoms": "Zr2–F6", "group": "F", "length_ang": 2.016, "bond_order": 0.61, "charge": -0.62, "hydrogen_bonds_accepted": 0, "angle_from_the_leaving_atom": 82}, {"atoms": "Zr2–O7", "group": "OH", "length_ang": 1.967, "bond_order": 0.94, "charge": -0.82, "hydrogen_bonds_accepted": 0, "angle_from_the_leaving_atom": 178}]}, {"point": "saddle 2", "what": "Between the two ends of its descents, Zr2–N5 breaks.", "unstable_mode_per_cm": "187i", "that_mode_mostly_changes": ["Zr2–N5"], "free_energy_at_25_C_kJ_per_mol": {"ωB97M-V": -125.9, "PBE0-D3(BJ)": -102.8, "r²SCAN-D4": -126.0, "LC-ωPBE-D3(BJ)": -113.4, "CCSD(T)": -126.2, "ωB97M-V in C-PCM": -165.2}, "energy_without_thermal_terms_by_ωB97M-V_kJ_per_mol": -208.3, "centre": "Zr2", "centre's_charge": 1.82, "centre's_neighbours": [{"atoms": "Zr2–N5", "group": "NH₃, which leaves", "length_ang": 2.952, "bond_order": 0.13, "charge": -0.85, "hydrogen_bonds_accepted": 1}, {"atoms": "Zr2–F1", "group": "F", "length_ang": 2.044, "bond_order": 0.55, "charge": -0.61, "hydrogen_bonds_accepted": 1, "angle_from_the_leaving_atom": 80}, {"atoms": "Zr2–F3", "group": "F", "length_ang": 2.005, "bond_order": 0.63, "charge": -0.61, "hydrogen_bonds_accepted": 0, "angle_from_the_leaving_atom": 77}, {"atoms": "Zr2–F4", "group": "F", "length_ang": 2.039, "bond_order": 0.58, "charge": -0.64, "hydrogen_bonds_accepted": 0, "angle_from_the_leaving_atom": 136}, {"atoms": "Zr2–F6", "group": "F", "length_ang": 2.036, "bond_order": 0.58, "charge": -0.63, "hydrogen_bonds_accepted": 0, "angle_from_the_leaving_atom": 65}, {"atoms": "Zr2–O7", "group": "OH", "length_ang": 2.044, "bond_order": 0.79, "charge": -0.89, "hydrogen_bonds_accepted": 0, "angle_from_the_leaving_atom": 145}, {"atoms": "Zr2–O8", "group": "OH₂", "length_ang": 2.381, "bond_order": 0.27, "charge": -0.74, "hydrogen_bonds_accepted": 0, "angle_from_the_leaving_atom": 63}]}, {"point": "the products' complex", "molecules": "ZrH₂O₂F₄²⁻ + NH₄⁺ + H₂O", "free_energy_at_25_C_kJ_per_mol": {"ωB97M-V": -163.6, "PBE0-D3(BJ)": -148.0, "r²SCAN-D4": -166.6, "LC-ωPBE-D3(BJ)": -160.1, "CCSD(T)": -163.3, "ωB97M-V in C-PCM": -208.1}, "energy_without_thermal_terms_by_ωB97M-V_kJ_per_mol": -243.8, "centre": "Zr2", "centre's_charge": 1.81, "centre's_neighbours": [{"atoms": "Zr2–N5", "group": "NH₄, which leaves", "length_ang": 3.934, "bond_order": 0, "charge": -0.63, "hydrogen_bonds_accepted": 0}, {"atoms": "Zr2–F1", "group": "F", "length_ang": 2.045, "bond_order": 0.58, "charge": -0.64, "hydrogen_bonds_accepted": 0}, {"atoms": "Zr2–F3", "group": "F", "length_ang": 2.047, "bond_order": 0.57, "charge": -0.64, "hydrogen_bonds_accepted": 0}, {"atoms": "Zr2–F4", "group": "F", "length_ang": 2.035, "bond_order": 0.59, "charge": -0.64, "hydrogen_bonds_accepted": 0}, {"atoms": "Zr2–F6", "group": "F", "length_ang": 2.034, "bond_order": 0.58, "charge": -0.64, "hydrogen_bonds_accepted": 0}, {"atoms": "Zr2–O7", "group": "OH", "length_ang": 2.105, "bond_order": 0.6, "charge": -0.91, "hydrogen_bonds_accepted": 1}, {"atoms": "Zr2–O8", "group": "OH", "length_ang": 2.099, "bond_order": 0.61, "charge": -0.9, "hydrogen_bonds_accepted": 1}]}], "barrier": {"at_25_C_kJ_per_mol": {"ωB97M-V": 47.6, "PBE0-D3(BJ)": 51.3, "r²SCAN-D4": 44.3, "LC-ωPBE-D3(BJ)": 53.8, "CCSD(T)": 51.3, "ωB97M-V in C-PCM": 47.2}, "range_over_the_methods_kJ_per_mol": 9.5, "that_range_as_percent_of_ωB97M-V's_barrier": 20, "by_ωB97M-V_it_runs": "from intermediate 1 to saddle 2", "its_parts_by_ωB97M-V_kJ_per_mol": {"energy_in_a_vacuum": 69.0, "the_continuum": -28.5, "zero_point_energy": 2.1, "thermal_enthalpy": -3.7, "minus_T_times_entropy": 8.8}, "the_same_rise_by_the_structures'_B3LYP-D4_kJ_per_mol": 57.5}, "rates": [{"celsius": 25, "barrier_by_ωB97M-V_kJ_per_mol": 47.6, "log10_of_the_rate_per_second_with_1_mol_per_L_of_etchant": {"ωB97M-V": 4.4, "PBE0-D3(BJ)": 3.8, "r²SCAN-D4": 5.0, "LC-ωPBE-D3(BJ)": 3.4, "CCSD(T)": 3.8, "ωB97M-V in C-PCM": 4.5}}, {"celsius": 80, "barrier_by_ωB97M-V_kJ_per_mol": 49.1, "log10_of_the_rate_per_second_with_1_mol_per_L_of_etchant": {"ωB97M-V": 5.6, "PBE0-D3(BJ)": 5.1, "r²SCAN-D4": 6.1, "LC-ωPBE-D3(BJ)": 4.7, "CCSD(T)": 5.1, "ωB97M-V in C-PCM": 5.7}}], "net_reaction": {"about": "That bond's reaction with the neutral reagent, between separate molecules in the continuum with no explicit water, each at 1 mol/L but for water, which is pure. Against eight measured equilibria, ωB97M-V's net reactions are 28 kJ/mol (109%) too favourable for the four in which HF replaces a borate's OH, and 6 (47%) off on average for the rest. Against the NBS tables (Wagman et al., J. Phys. Chem. Ref. Data 11, Suppl. 2, 1982), ωB97M-V in SMD hydrates a lone HF 14 kJ/mol (43%) too weakly, and a water 4 kJ/mol (16%) too strongly, which by itself makes the side with HF too high.", "smiles": "F + [NH2][Zr]([F])([F])[F] >> N + [F][Zr]([F])([F])[F]", "free_energy_at_25_C_kJ_per_mol": {"ωB97M-V": -114.7, "PBE0-D3(BJ)": -110.2, "r²SCAN-D4": -118.5, "LC-ωPBE-D3(BJ)": -118.8, "CCSD(T)": -113.5, "ωB97M-V in C-PCM": -104.1}, "energy_without_thermal_terms_by_ωB97M-V_kJ_per_mol": -117.9}, "starts_in_the_search": 11192, "series": ["MF₃–NH₂, in which what changes is the element M", "ZrF₃–NH₂ with each etchant"], "structures_ang": {"the separate cluster": ["N 1.111 -0.563 -0.084", "Zr -0.658 0.401 0.059", "F -1.126 1.073 -1.712", "F -0.545 1.754 1.455", "F -2.010 -0.934 0.532", "H 1.375 -1.161 -0.870", "H 1.853 -0.569 0.619"], "the reactants' complex": ["F -2.707 -0.344 1.272", "Zr -1.575 -0.085 -0.393", "F -2.733 1.371 -1.125", "F -2.502 -1.551 -1.396", "N -0.659 1.689 0.921", "F 2.142 -1.640 0.675", "O -0.254 -1.407 0.802", "O 0.005 0.147 -1.559", "O 2.748 0.040 -1.174", "H 0.169 1.391 1.444", "H -1.322 2.054 1.611", "H 0.801 -1.518 0.750", "H -0.551 -1.713 1.672", "H -0.367 2.485 0.347", "H 0.987 0.151 -1.513", "H 3.226 -0.426 -1.876", "H 2.591 -0.644 -0.458"], "saddle 1": ["F -1.159 -1.912 2.337", "Zr -0.951 -0.849 0.643", "F -2.012 -2.349 -0.153", "F -2.417 0.512 0.846", "N -1.153 -0.111 -1.611", "F 0.294 1.688 0.024", "O 0.022 0.602 2.192", "O 0.899 -1.361 0.108", "O 2.422 0.721 -1.062", "H -0.707 0.812 -1.635", "H -2.119 0.001 -1.928", "H 0.838 0.272 2.600", "H 0.296 1.252 1.463", "H -0.677 -0.703 -2.295", "H 1.582 -0.795 -0.306", "H 1.643 1.189 -0.646", "H 3.199 1.033 -0.575"], "intermediate 1": ["F -2.406 -1.856 -0.543", "Zr -1.464 -0.422 0.513", "F -0.045 0.790 1.364", "F -1.195 0.622 -1.225", "N 0.512 -1.573 -0.251", "F -1.255 -1.690 2.066", "O -3.046 0.553 1.160", "O 1.314 1.214 -2.185", "O 2.429 1.196 0.409", "H 0.985 -1.082 -1.015", "H 1.206 -1.686 0.492", "H 0.300 -2.513 -0.595", "H -3.813 1.012 1.514", "H 2.753 2.060 0.705", "H 1.789 1.245 -1.325", "H 0.387 1.039 -1.924", "H 1.550 1.091 0.840"], "saddle 2": ["F -0.639 -1.314 0.755", "Zr 1.027 -0.138 0.615", "F 2.250 1.196 -0.249", "F 0.390 0.975 2.199", "N 0.307 -0.354 -2.240", "F 1.917 -1.677 -0.380", "O 2.275 -0.828 2.079", "O -0.557 1.422 -0.235", "O -2.844 0.276 0.764", "H 1.056 -1.050 -2.236", "H 0.521 0.306 -2.992", "H 2.177 -0.376 2.930", "H -1.460 1.221 0.116", "H -0.546 -0.847 -2.516", "H -0.564 1.106 -1.160", "H -3.109 0.538 1.659", "H -2.201 -0.455 0.890"], "the products' complex": ["F -2.996 -1.051 -1.382", "Zr -1.011 -0.562 -1.416", "F -0.734 -2.161 -2.664", "F -1.309 0.616 -3.048", "N 1.996 -0.125 1.082", "F -0.538 -1.770 0.151", "O -1.485 1.005 -0.094", "O 1.015 -0.014 -1.429", "O -0.279 1.050 2.266", "H 1.705 -0.075 0.057", "H 1.217 0.284 1.651", "H -2.396 1.323 -0.022", "H -0.786 1.041 1.398", "H 2.861 0.401 1.240", "H 1.357 0.696 -1.990", "H 2.144 -1.101 1.354", "H -0.760 0.442 2.847"]}, "run_times": ["search by a learned potential (OrbMol-v2) plus a model of solvation, 5 runs (10 to 17 atoms): 97 to 1,413 s each on 16 vCPUs (AMD EPYC, Intel Xeon).", "convergence of saddles, with the descents to their ends, by B3LYP-D4 in C-PCM water, in PySCF, 2 runs (17 atoms): 309 to 354 s each on 8 vCPUs (AMD EPYC).", "relaxation of the lowest candidates by B3LYP-D4 in C-PCM water, in PySCF, 3 runs (17 atoms): 235 to 257 s each on 8 vCPUs (AMD EPYC, Intel Xeon).", "vibrations by B3LYP-D4 in C-PCM water, in PySCF, 5 runs (17 atoms): 256 to 398 s each on 16 vCPUs (AMD EPYC, Intel Xeon).", "def2-TZVPD single points in PySCF, in four functionals in SMD water, and in ωB97M-V also in C-PCM and a vacuum, 10 runs (2 to 17 atoms): 11 to 508 s each on 4 vCPUs (AMD EPYC, Intel Xeon).", "search by a learned potential (OrbMol-v2) plus a model of solvation, 4 runs (2 to 7 atoms): 11 to 141 s each on 4 vCPUs (AMD EPYC).", "relaxation of the lowest candidates by B3LYP-D4 in C-PCM water, in PySCF, 5 runs (2 to 10 atoms): 12 to 149 s each on 4 vCPUs (AMD EPYC, Intel Xeon).", "vibrations by B3LYP-D4 in C-PCM water, in PySCF, 5 runs (2 to 10 atoms): 7 to 75 s each on 4 vCPUs (AMD EPYC, Intel Xeon)."]}